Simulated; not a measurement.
{"material": "amorphous SiO₂/largely crystalline HfO₂ with an oxide layer of 75% Li and 25% Al", "family": "dipole layers between amorphous silica and largely crystalline hafnia", "design": {"dopant": "Al", "codopant": "Li", "share": 75}, "added_cations_1e14_per_cm2": {"Al": 1.81, "Li": 5.44}, "method": "Learned potentials made this structure. NEP89 quenched the two films, and PET-MAD relaxed them, and then, with every mass set to 25 u, melted the middle of the stack at 5000 K, held it at 3200 K for 4.5 ps, cooled it to 1400 K in 9 ps and then to 100 K, and relaxed it. r²SCAN at 500 eV (PAW, Γ point, dipole correction) then relaxed it for up to 12 steps, towards 0.12 eV/Å. Atoms tagged 0 stayed where the potentials put them, and those tagged 2 moved as one body. The undoped stacks' and crystalline oxides' values were calculated beforehand in the DFT code, with the same PAW files. A threshold shift is the vacuum step of a blank, which is the same stack with a layer of HfO₂, less this stack's.", "check_against_measurements": "This method missed its check: for six elements, differences between mean shifts were 0.32 V off, where 0.25 was allowed and predicting no change gives 0.44. That supports a large change's direction, and not its size. The other quantities are unchecked. Measured with Al alone, in other stacks: +40 mV for each 10¹⁴/cm² (Suarez-Segovia et al., IEEE Electron Device Letters), and +0.12 V for 0.56 nm of its oxide (Zheng et al., IEEE Transactions on Electron Devices, 2022). No measured shift was compared for Li.", "limits": "There is no silicon channel, gate metal or fixed charge, and the layer was put at the interface by hand. The potentials have no explicit long-range electrostatics. PET-MAD's energies favour large dipoles more than r²SCAN's do, so it probably exaggerates differences between layers. The slab's free faces can set its gap. The melt's height is fixed by an assumed volume for each oxide, which the added thickness mostly repeats.", "note": "This is one small glass. Its step scatters from glass to glass by 0.6 to 1.2 V, depending on the layer, so only the mean of many is a prediction. A state's shares are as the DFT code divides it among the atoms, and another division would give other shares.", "zero_of_the_shifts": "The blank only adds HfO₂ to HfO₂, which should shift nothing, yet its vacuum step lies 0.26 ± 0.05 V from that of the stack with no layer, for an unknown cause. So the zero of these shifts is unsure by about that much, and those from the blank were mostly more negative than the measured ones.", "threshold_shift_of_all_cells_V": {"mean": -0.633, "standard_error": 0.081, "cells": 126, "mean_from_the_stack_with_no_layer": -0.372}, "r2SCAN": {"vacuum_step_hafnia_less_silica_eV": -0.718, "slab_gap_eV": 4.035, "highest_filled_state_shares": {"Si": 0.0, "O": 0.95, "Hf": 0.03, "Li": 0.01, "Al": 0.01}, "lowest_empty_state_shares": {"Si": 0.0, "O": 0.42, "Hf": 0.58, "Li": 0.0, "Al": 0.0}, "threshold_shift_V": -0.883, "largest_force_left_eV_per_angstrom": 0.095, "dopants": {"Al": {"effective_coordination_number": 4.29, "oxygen_bond_angstrom": 1.799, "share_of_its_oxygens_on_Si": 0.44, "share_of_its_oxygens_on_Hf": 0.78}, "Li": {"effective_coordination_number": 3.34, "oxygen_bond_angstrom": 1.984, "share_of_its_oxygens_on_Si": 0.65, "share_of_its_oxygens_on_Hf": 0.59}}, "Si_O_Si_bridges": 42, "oxygens_on_one_Si": 12, "O_O_bonds": 0}, "structure_from_the_learned_potentials": {"cell_angstrom": [10.5, 10.5, 27.0], "elements": "Si Si Si Si O Si O O O O O O O O Si O Si O O O O Si Si O Si O Si Si O Si O Si O O Si O O Si Si O Si O O O Si O Si O O O O O O O O Si O O O Si O O O O O O Si O O O Si O O O O Hf Hf Hf O O Hf O Hf O Hf O O Hf O O Hf Hf O O Hf Hf O O Hf Hf O O O O Hf O O Hf O Hf O O Hf O O O O O O O Hf O O O O Hf Hf O O O O O Hf Hf O O O O O O O O Hf Hf O Li Li Li Li O Li O O O Al O Al Li", "tags": "10110101010010101001100110010000001010010001110011011111001011010101111012222222211112211112212111111122111221212121221211121121221112221212222211111111111111", "positions_angstrom": [[5.034, 6.636, 16.685], [0.029, 0.477, 6.0], [1.993, 0.644, 12.44], [1.87, 0.489, 9.592], [0.359, 4.674, 5.361], [8.778, 2.988, 11.247], [9.82, 3.483, 7.383], [8.681, 1.384, 11.485], [0.684, 6.24, 7.57], [6.36, 0.334, 11.215], [0.181, 1.954, 5.348], [3.672, 9.9, 7.652], [9.598, 7.634, 9.861], [10.15, 7.222, 5.372], [4.447, 4.036, 9.323], [7.643, 7.976, 5.45], [10.193, 6.38, 8.909], [6.54, 6.491, 7.248], [8.519, 3.264, 5.08], [3.213, 10.04, 9.989], [8.442, 9.131, 11.751], [5.299, 6.483, 8.26], [2.772, 0.63, 7.051], [2.434, 6.978, 11.602], [7.896, 0.018, 10.978], [7.267, 3.893, 7.302], [9.726, 9.904, 8.521], [2.282, 6.31, 10.096], [4.418, 3.445, 7.751], [9.18, 8.419, 5.876], [9.658, 9.838, 5.201], [4.358, 3.107, 6.181], [4.987, 6.878, 5.169], [2.139, 1.494, 8.279], [7.571, 5.243, 12.848], [1.559, 10.446, 6.208], [1.936, 7.438, 14.083], [0.732, 6.16, 5.94], [6.57, 6.749, 5.659], [5.047, 7.988, 8.947], [3.713, 6.039, 5.832], [9.44, 8.628, 7.495], [3.912, 6.239, 7.436], [4.68, 2.904, 10.424], [3.639, 8.829, 8.912], [10.46, 7.483, 12.4], [8.556, 4.02, 8.257], [9.779, 0.637, 7.445], [1.087, 1.429, 13.49], [6.079, 5.588, 13.318], [2.232, 6.563, 5.439], [10.078, 3.546, 11.999], [5.565, 5.268, 9.287], [8.235, 6.422, 11.905], [8.553, 3.222, 9.653], [9.137, 7.704, 11.437], [7.074, 5.351, 5.009], [8.817, 5.601, 8.58], [7.53, 3.842, 11.946], [9.993, 3.36, 5.772], [0.745, 5.792, 10.003], [1.582, 1.268, 10.957], [3.708, 4.437, 5.484], [0.678, 9.928, 9.259], [3.584, 1.677, 6.092], [8.459, 5.044, 14.207], [7.146, 3.866, 5.678], [3.148, 4.979, 9.812], [2.531, 7.648, 9.152], [8.462, 10.221, 9.463], [1.524, 7.925, 12.572], [5.812, 2.971, 5.447], [0.771, 0.428, 18.322], [0.793, 6.638, 21.938], [7.796, 6.637, 21.931], [4.296, 0.018, 20.46], [6.045, 2.683, 21.561], [7.795, 0.02, 20.462], [6.045, 4.154, 20.168], [9.547, 6.682, 19.975], [9.544, 2.683, 21.567], [5.57, 2.425, 13.607], [4.857, 0.575, 14.262], [7.176, 1.236, 17.748], [2.225, 7.229, 17.955], [6.046, 6.681, 19.975], [9.546, 4.154, 20.177], [6.322, 2.989, 18.18], [1.66, 9.524, 12.428], [4.407, 3.243, 18.306], [9.282, 8.624, 17.374], [7.796, 5.268, 20.458], [7.791, 3.831, 21.988], [0.864, 4.232, 18.493], [0.796, 5.27, 20.464], [5.27, 4.11, 14.563], [7.757, 9.359, 18.369], [8.773, 6.837, 16.633], [8.125, 1.411, 15.825], [2.54, 0.312, 17.118], [1.777, 2.316, 17.042], [4.337, 0.024, 18.306], [2.542, 1.434, 19.978], [2.544, 9.406, 20.177], [0.061, 2.414, 18.209], [0.542, 8.136, 18.076], [3.558, 0.977, 12.611], [0.793, 0.021, 20.464], [6.047, 1.431, 19.978], [2.41, 5.359, 14.659], [2.541, 6.685, 19.98], [9.274, 10.218, 16.128], [4.295, 5.269, 20.459], [3.625, 4.102, 15.783], [4.297, 6.635, 21.934], [4.032, 6.82, 15.362], [9.544, 9.405, 20.172], [4.296, 3.828, 21.986], [1.824, 5.778, 16.664], [6.046, 9.403, 20.171], [6.056, 9.938, 17.431], [3.652, 4.565, 13.351], [7.599, 4.596, 18.287], [0.795, 1.388, 21.939], [6.7, 3.179, 16.07], [8.118, 5.004, 16.354], [2.545, 2.682, 21.564], [6.14, 5.581, 16.084], [7.794, 9.079, 21.988], [0.792, 9.08, 21.989], [3.12, 8.637, 16.987], [3.958, 1.069, 15.855], [2.748, 3.996, 17.58], [2.544, 7.933, 21.565], [4.296, 9.078, 21.988], [0.795, 3.831, 21.991], [5.768, 8.025, 16.987], [7.795, 1.388, 21.937], [1.827, 9.947, 15.458], [4.294, 1.386, 21.933], [2.545, 4.155, 20.175], [9.544, 1.434, 19.981], [6.046, 7.931, 21.561], [9.544, 7.932, 21.561], [9.182, 2.042, 14.335], [4.62, 0.767, 10.811], [6.148, 2.386, 11.723], [10.144, 5.418, 13.156], [5.145, 7.376, 13.792], [9.241, 2.933, 16.883], [0.235, 0.192, 14.836], [6.506, 0.113, 15.471], [4.135, 6.008, 17.944], [4.31, 9.142, 14.133], [0.038, 2.841, 13.577], [0.81, 4.321, 14.206], [2.991, 8.566, 15.151], [3.707, 3.118, 12.096]]}, "structure_after_r2SCAN": {"cell_angstrom": [10.5, 10.5, 27.0], "elements": "Si Si Si Si O Si O O O O O O O O Si O Si O O O O Si Si O Si O Si Si O Si O Si O O Si O O Si Si O Si O O O Si O Si O O O O O O O O Si O O O Si O O O O O O Si O O O Si O O O O Hf Hf Hf O O Hf O Hf O Hf O O Hf O O Hf Hf O O Hf Hf O O Hf Hf O O O O Hf O O Hf O Hf O O Hf O O O O O O O Hf O O O O Hf Hf O O O O O Hf Hf O O O O O O O O Hf Hf O Li Li Li Li O Li O O O Al O Al Li", "tags": "10110101010010101001100110010000001010010001110011011111001011010101111012222222211112211112212111111122111221212121221211121121221112221212222211111111111111", "positions_angstrom": [[5.248, 6.625, 16.503], [0.029, 0.477, 6.0], [2.09, 0.645, 12.397], [1.879, 0.485, 9.586], [0.359, 4.674, 5.361], [8.881, 2.957, 11.193], [9.82, 3.483, 7.383], [8.78, 1.355, 11.423], [0.684, 6.24, 7.57], [6.421, 0.327, 11.274], [0.181, 1.954, 5.348], [3.672, 9.9, 7.652], [9.669, 7.672, 9.816], [10.15, 7.222, 5.372], [4.46, 4.033, 9.312], [7.643, 7.976, 5.45], [10.203, 6.374, 8.901], [6.54, 6.491, 7.248], [8.519, 3.264, 5.08], [3.216, 10.024, 9.976], [8.52, 9.133, 11.743], [5.299, 6.483, 8.26], [2.772, 0.63, 7.051], [2.488, 6.974, 11.541], [7.95, 0.007, 10.98], [7.267, 3.893, 7.302], [9.726, 9.904, 8.521], [2.289, 6.293, 10.055], [4.418, 3.445, 7.751], [9.18, 8.419, 5.876], [9.658, 9.838, 5.201], [4.358, 3.107, 6.181], [4.987, 6.878, 5.169], [2.139, 1.494, 8.279], [7.709, 5.244, 12.737], [1.559, 10.446, 6.208], [2.072, 7.441, 14.007], [0.732, 6.16, 5.94], [6.57, 6.749, 5.659], [5.038, 7.984, 8.952], [3.713, 6.039, 5.832], [9.44, 8.628, 7.495], [3.912, 6.239, 7.436], [4.73, 2.885, 10.383], [3.628, 8.818, 8.9], [10.544, 7.495, 12.356], [8.556, 4.02, 8.257], [9.779, 0.637, 7.445], [1.225, 1.453, 13.463], [6.226, 5.602, 13.201], [2.232, 6.563, 5.439], [10.217, 3.53, 11.858], [5.568, 5.271, 9.287], [8.345, 6.408, 11.767], [8.562, 3.172, 9.611], [9.226, 7.721, 11.396], [7.074, 5.351, 5.009], [8.817, 5.601, 8.58], [7.649, 3.825, 11.882], [9.993, 3.36, 5.772], [0.749, 5.773, 9.992], [1.622, 1.281, 10.938], [3.708, 4.437, 5.484], [0.673, 9.941, 9.263], [3.584, 1.677, 6.092], [8.643, 5.07, 14.056], [7.146, 3.866, 5.678], [3.144, 4.956, 9.77], [2.515, 7.639, 9.11], [8.443, 10.196, 9.444], [1.608, 7.937, 12.523], [5.812, 2.971, 5.447], [0.976, 0.381, 18.111], [1.016, 6.605, 21.726], [8.019, 6.605, 21.719], [4.519, -0.014, 20.248], [6.268, 2.651, 21.349], [8.018, -0.012, 20.25], [6.268, 4.121, 19.956], [9.77, 6.65, 19.763], [9.767, 2.65, 21.355], [5.689, 2.426, 13.449], [5.07, 0.527, 14.06], [7.375, 1.217, 17.538], [2.458, 7.223, 17.772], [6.269, 6.649, 19.763], [9.769, 4.122, 19.965], [6.533, 2.969, 17.99], [1.722, 9.534, 12.37], [4.626, 3.225, 18.118], [9.512, 8.629, 17.194], [8.019, 5.236, 20.246], [8.014, 3.798, 21.776], [1.062, 4.199, 18.294], [1.018, 5.238, 20.251], [5.432, 4.1, 14.428], [7.977, 9.36, 18.168], [8.987, 6.846, 16.454], [8.299, 1.398, 15.623], [2.768, 0.294, 16.942], [2.002, 2.287, 16.874], [4.561, 0.006, 18.113], [2.765, 1.402, 19.766], [2.767, 9.374, 19.965], [0.265, 2.38, 18.013], [0.772, 8.11, 17.877], [3.658, 0.959, 12.501], [1.016, -0.012, 20.252], [6.27, 1.398, 19.766], [2.578, 5.359, 14.506], [2.764, 6.653, 19.768], [9.482, 10.218, 15.932], [4.518, 5.237, 20.247], [3.793, 4.079, 15.614], [4.52, 6.603, 21.722], [4.235, 6.801, 15.189], [9.767, 9.373, 19.96], [4.519, 3.796, 21.774], [2.04, 5.763, 16.511], [6.269, 9.371, 19.959], [6.27, 9.918, 17.224], [3.814, 4.582, 13.2], [7.839, 4.564, 18.101], [1.018, 1.356, 21.726], [6.901, 3.168, 15.89], [8.329, 5.013, 16.186], [2.768, 2.65, 21.352], [6.354, 5.565, 15.923], [8.017, 9.047, 21.776], [1.015, 9.048, 21.777], [3.355, 8.631, 16.809], [4.183, 1.025, 15.654], [2.947, 3.968, 17.421], [2.767, 7.901, 21.353], [4.519, 9.045, 21.776], [1.018, 3.798, 21.779], [5.987, 8.012, 16.788], [8.018, 1.356, 21.725], [2.041, 9.931, 15.29], [4.517, 1.354, 21.721], [2.768, 4.123, 19.963], [9.767, 1.402, 19.769], [6.268, 7.899, 21.349], [9.767, 7.9, 21.349], [9.27, 2.106, 14.12], [4.682, 0.764, 10.763], [6.238, 2.419, 11.606], [10.302, 5.4, 12.954], [5.32, 7.353, 13.615], [9.46, 2.886, 16.68], [0.432, 0.155, 14.726], [6.716, 0.072, 15.262], [4.361, 5.991, 17.762], [4.485, 9.108, 13.92], [0.179, 2.866, 13.454], [0.96, 4.345, 14.048], [3.202, 8.555, 14.992], [3.816, 3.07, 12.074]]}, "run_times": ["melt and quench of 2 cells with the learned potential PET-MAD, 64 runs (158 atoms): 1,994 to 8,509 s each on 4 vCPUs (AMD EPYC, Intel Xeon).", "r²SCAN relaxation, 126 runs (158 atoms): 89 to 1,089 s each on 16 vCPUs (AMD EPYC, Intel Xeon).", "HSE06 single point, 4 runs (158 atoms): 384 to 628 s each on 16 vCPUs (AMD EPYC, Intel Xeon)."]}